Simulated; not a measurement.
{"material": "amorphous SiO₂/largely crystalline HfO₂ with an oxide layer of 50% Nb and 50% Sc", "family": "dipole layers between amorphous silica and largely crystalline hafnia", "design": {"dopant": "Sc", "codopant": "Nb", "share": 50}, "added_cations_1e14_per_cm2": {"Nb": 3.63, "Sc": 3.63}, "method": "Learned potentials made this structure. NEP89 quenched the two films, and PET-MAD relaxed them, and then, with every mass set to 25 u, melted the middle of the stack at 5000 K, held it at 3200 K for 4.5 ps, cooled it to 1400 K in 9 ps and then to 100 K, and relaxed it. r²SCAN at 500 eV (PAW, Γ point, dipole correction) then relaxed it for up to 12 steps, towards 0.12 eV/Å. Atoms tagged 0 stayed where the potentials put them, and those tagged 2 moved as one body. The undoped stacks' and crystalline oxides' values were calculated beforehand in the DFT code, with the same PAW files. A threshold shift is the vacuum step of a blank, which is the same stack with a layer of HfO₂, less this stack's.", "check_against_measurements": "This method missed its check: for six elements, differences between mean shifts were 0.32 V off, where 0.25 was allowed and predicting no change gives 0.44. That supports a large change's direction, and not its size. The other quantities are unchecked. No measured shift was compared for Nb. Measured with Sc alone, in other stacks: −0.05 V for a whole film of its oxide, with fixed charge taken out (Adachi et al., ECS Transactions 11(4), 157, 2007).", "limits": "There is no silicon channel, gate metal or fixed charge, and the layer was put at the interface by hand. The potentials have no explicit long-range electrostatics. PET-MAD's energies favour large dipoles more than r²SCAN's do, so it probably exaggerates differences between layers. The slab's free faces can set its gap. The melt's height is fixed by an assumed volume for each oxide, which the added thickness mostly repeats.", "note": "This is one small glass. Its step scatters from glass to glass by 0.6 to 1.2 V, depending on the layer, so only the mean of many is a prediction. A state's shares are as the DFT code divides it among the atoms, and another division would give other shares.", "zero_of_the_shifts": "The blank only adds HfO₂ to HfO₂, which should shift nothing, yet its vacuum step lies 0.26 ± 0.05 V from that of the stack with no layer, for an unknown cause. So the zero of these shifts is unsure by about that much, and those from the blank were mostly more negative than the measured ones. This layer's mean shift is negative from the blank and positive from the stack with no layer, so the calculation doesn't show which way it moves a threshold.", "threshold_shift_of_all_cells_V": {"mean": -0.1, "standard_error": 0.065, "cells": 128, "mean_from_the_stack_with_no_layer": 0.164}, "r2SCAN": {"vacuum_step_hafnia_less_silica_eV": -1.22, "slab_gap_eV": 3.425, "highest_filled_state_shares": {"O": 0.95, "Si": 0.0, "Hf": 0.04, "Sc": 0.0, "Nb": 0.01}, "lowest_empty_state_shares": {"O": 0.33, "Si": 0.0, "Hf": 0.02, "Sc": 0.03, "Nb": 0.61}, "threshold_shift_V": -0.686, "largest_force_left_eV_per_angstrom": 0.086, "dopants": {"Nb": {"effective_coordination_number": 4.46, "oxygen_bond_angstrom": 1.898, "share_of_its_oxygens_on_Si": 0.28, "share_of_its_oxygens_on_Hf": 0.56}, "Sc": {"effective_coordination_number": 5.06, "oxygen_bond_angstrom": 2.066, "share_of_its_oxygens_on_Si": 0.2, "share_of_its_oxygens_on_Hf": 0.75}}, "Si_O_Si_bridges": 42, "oxygens_on_one_Si": 12, "O_O_bonds": 0}, "structure_from_the_learned_potentials": {"cell_angstrom": [10.5, 10.5, 29.0], "elements": "O O O O O Si O Si O O O O Si O Si O Si O Si O O O O Si O Si Si Si O Si O O O Si O Si Si O Si Si O O Si O O Si O Si O O O O O O O Si Si O O O O Si O O O O O O Si O O Si O Hf O O O O Hf Hf O O Hf O O Hf O O Hf O Hf O O O O O Hf O Hf O O O O O O O Hf O O O Hf Hf Hf O O Hf O Hf Hf O O O Hf Hf Hf O O O O O O Hf Hf Hf O O Hf O O O O O O Hf Sc Nb O O O O Nb Sc O O O Sc O O Sc O O O Nb O O O O Nb", "tags": "000101110101011001100000000101101110000000101101110011000101111110111101122221211211221121212222121122221221211221121212221111222112111211111212111111111111111111111111", "positions_angstrom": [[1.98, 3.914, 7.766], [7.871, 2.614, 7.884], [5.545, 5.747, 6.388], [5.128, 7.56, 10.034], [4.013, 0.08, 5.808], [8.845, 4.203, 15.612], [3.334, 5.68, 9.575], [0.68, 5.503, 11.405], [9.98, 6.447, 5.006], [1.748, 4.864, 12.377], [4.756, 4.007, 8.156], [5.022, 0.926, 11.393], [0.583, 4.335, 8.496], [6.536, 9.608, 10.13], [5.289, 7.871, 13.659], [0.914, 9.46, 8.745], [7.845, 2.907, 6.269], [0.454, 7.059, 11.952], [2.411, 9.947, 9.118], [8.814, 4.104, 5.748], [8.344, 1.584, 5.433], [6.611, 7.559, 8.065], [1.002, 4.284, 5.352], [5.262, 9.753, 6.424], [1.362, 9.98, 6.232], [8.335, 0.04, 5.956], [10.143, 5.045, 5.847], [8.882, 1.058, 11.798], [5.351, 8.254, 5.8], [5.695, 5.007, 12.262], [10.195, 0.435, 12.442], [2.798, 0.661, 8.059], [9.629, 5.117, 11.856], [6.104, 10.215, 11.6], [2.648, 1.884, 12.442], [9.176, 7.733, 5.645], [5.084, 4.227, 6.586], [10.095, 8.07, 6.941], [2.203, 3.553, 6.178], [0.196, 9.522, 7.297], [6.27, 3.27, 6.018], [4.989, 9.603, 8.011], [3.518, 1.513, 11.118], [9.394, 0.018, 7.211], [8.866, 1.252, 10.148], [4.269, 4.318, 9.661], [2.123, 1.965, 5.873], [3.563, 7.223, 10.058], [7.49, 0.309, 12.201], [5.457, 4.804, 10.66], [6.756, 10.362, 6.295], [8.835, 9.25, 5.027], [3.746, 7.501, 14.304], [5.442, 9.127, 12.63], [10.26, 2.956, 8.668], [2.582, 0.539, 6.46], [6.294, 7.138, 6.518], [2.989, 8.417, 9.118], [7.734, 7.048, 5.837], [5.588, 6.518, 12.843], [8.223, 3.775, 10.142], [8.443, 3.98, 11.722], [7.26, 4.678, 12.501], [3.004, 7.427, 11.536], [2.691, 0.243, 10.487], [10.331, 5.324, 7.449], [3.617, 2.923, 10.256], [0.771, 5.156, 9.861], [8.785, 2.568, 9.202], [2.091, 2.44, 15.009], [3.7, 4.014, 5.77], [5.838, 8.616, 9.049], [3.864, 2.621, 18.129], [1.734, 7.45, 22.466], [5.231, 0.767, 23.994], [10.483, 1.081, 22.168], [5.23, 3.574, 23.932], [0.33, 10.19, 18.034], [8.734, 2.2, 22.461], [3.542, 6.446, 16.239], [10.445, 7.71, 18.295], [1.731, 0.768, 23.989], [3.354, 3.615, 19.863], [8.77, 7.665, 20.253], [5.235, 8.828, 23.94], [5.235, 7.451, 22.47], [7.222, 0.591, 15.652], [1.734, 2.334, 20.344], [3.484, 10.116, 23.565], [3.681, 7.208, 18.456], [10.485, 10.118, 23.564], [5.352, 5.961, 16.792], [3.483, 1.082, 22.174], [8.734, 6.015, 23.991], [5.229, 6.014, 23.994], [6.988, 8.859, 21.989], [0.348, 8.812, 16.461], [10.483, 6.334, 22.172], [7.093, 9.176, 16.413], [5.031, 4.759, 19.78], [1.732, 6.014, 23.987], [3.483, 6.334, 22.171], [1.73, 3.575, 23.926], [6.983, 6.335, 22.178], [1.712, 7.979, 20.236], [3.477, 3.604, 21.976], [10.481, 4.864, 23.556], [5.4, 7.627, 20.317], [10.483, 8.855, 21.986], [7.344, 3.651, 15.22], [0.078, 3.445, 19.838], [3.48, 4.864, 23.558], [5.232, 2.2, 22.465], [8.672, 2.904, 20.43], [6.684, 2.527, 17.981], [6.985, 10.117, 23.57], [5.204, 2.312, 20.352], [1.732, 2.199, 22.458], [6.979, 9.171, 19.844], [1.737, 8.826, 23.935], [8.732, 3.576, 23.93], [10.478, 3.605, 21.973], [8.8, 6.459, 18.305], [5.576, 6.331, 18.705], [10.256, 9.093, 19.833], [8.149, 7.537, 13.362], [6.982, 3.608, 21.979], [6.984, 1.085, 22.18], [8.735, 8.827, 23.943], [0.376, 7.727, 14.437], [3.304, 10.213, 18.6], [6.982, 4.865, 23.563], [6.842, 3.501, 19.853], [3.63, 8.785, 19.839], [10.244, 5.162, 18.866], [8.738, 0.768, 23.991], [2.076, 7.913, 13.17], [8.653, 5.361, 16.692], [0.428, 0.167, 15.543], [1.888, 4.917, 20.066], [2.236, 9.752, 13.389], [3.492, 8.858, 21.984], [7.389, 5.312, 19.195], [8.735, 7.454, 22.471], [4.876, 0.871, 18.804], [9.602, 6.654, 13.479], [4.746, 2.38, 15.771], [4.755, 3.968, 13.002], [3.23, 4.762, 15.157], [1.867, 7.509, 16.621], [3.032, 3.28, 16.467], [1.212, 0.83, 13.655], [8.901, 8.452, 16.322], [5.251, 10.111, 20.311], [7.073, 7.775, 18.162], [1.599, 6.368, 18.727], [9.568, 4.976, 14.396], [2.724, 4.956, 17.523], [2.915, 3.668, 13.413], [6.345, 10.171, 18.008], [8.658, 10.22, 19.891], [6.002, 8.281, 15.058], [6.542, 2.246, 16.144], [9.753, 2.01, 18.534], [9.62, 2.81, 15.964], [1.471, 2.69, 17.547], [8.844, 2.593, 12.409], [0.141, 1.536, 17.051]]}, "structure_after_r2SCAN": {"cell_angstrom": [10.5, 10.5, 29.0], "elements": "O O O O O Si O Si O O O O Si O Si O Si O Si O O O O Si O Si Si Si O Si O O O Si O Si Si O Si Si O O Si O O Si O Si O O O O O O O Si Si O O O O Si O O O O O O Si O O Si O Hf O O O O Hf Hf O O Hf O O Hf O O Hf O Hf O O O O O Hf O Hf O O O O O O O Hf O O O Hf Hf Hf O O Hf O Hf Hf O O O Hf Hf Hf O O O O O O Hf Hf Hf O O Hf O O O O O O Hf Sc Nb O O O O Nb Sc O O O Sc O O Sc O O O Nb O O O O Nb", "tags": "000101110101011001100000000101101110000000101101110011000101111110111101122221211211221121212222121122221221211221121212221111222112111211111212111111111111111111111111", "positions_angstrom": [[1.98, 3.914, 7.766], [7.871, 2.614, 7.884], [5.545, 5.747, 6.388], [5.109, 7.535, 10.024], [4.013, 0.08, 5.808], [8.698, 4.22, 15.582], [3.3, 5.692, 9.535], [0.616, 5.537, 11.404], [9.98, 6.447, 5.006], [1.67, 4.93, 12.417], [4.756, 4.007, 8.156], [4.97, 0.959, 11.401], [0.583, 4.335, 8.496], [6.475, 9.607, 10.15], [5.168, 7.886, 13.647], [0.914, 9.46, 8.745], [7.845, 2.907, 6.269], [0.365, 7.106, 11.893], [2.402, 9.963, 9.123], [8.814, 4.104, 5.748], [8.344, 1.584, 5.433], [6.611, 7.559, 8.065], [1.002, 4.284, 5.352], [5.262, 9.753, 6.424], [1.362, 9.98, 6.232], [8.335, 0.04, 5.956], [10.143, 5.045, 5.847], [8.802, 1.084, 11.802], [5.351, 8.254, 5.8], [5.625, 5.033, 12.258], [10.12, 0.47, 12.442], [2.798, 0.661, 8.059], [9.578, 5.129, 11.864], [6.032, 10.23, 11.606], [2.588, 1.914, 12.438], [9.176, 7.733, 5.645], [5.084, 4.227, 6.586], [10.095, 8.07, 6.941], [2.203, 3.553, 6.178], [0.196, 9.522, 7.297], [6.27, 3.27, 6.018], [4.989, 9.603, 8.011], [3.467, 1.54, 11.122], [9.394, 0.018, 7.211], [8.817, 1.278, 10.154], [4.226, 4.328, 9.645], [2.123, 1.965, 5.873], [3.538, 7.227, 10.051], [7.418, 0.322, 12.206], [5.395, 4.815, 10.658], [6.756, 10.362, 6.295], [8.835, 9.25, 5.027], [3.626, 7.512, 14.283], [5.336, 9.149, 12.624], [10.26, 2.956, 8.668], [2.582, 0.539, 6.46], [6.294, 7.138, 6.518], [2.995, 8.442, 9.121], [7.734, 7.048, 5.837], [5.495, 6.54, 12.836], [8.209, 3.807, 10.124], [8.38, 4.01, 11.708], [7.199, 4.732, 12.471], [2.95, 7.414, 11.518], [2.647, 0.27, 10.489], [10.331, 5.324, 7.449], [3.56, 2.941, 10.244], [0.741, 5.144, 9.872], [8.776, 2.587, 9.204], [1.961, 2.447, 14.997], [3.7, 4.014, 5.77], [5.819, 8.606, 9.052], [3.676, 2.607, 18.117], [1.541, 7.45, 22.454], [5.038, 0.767, 23.982], [10.29, 1.08, 22.156], [5.037, 3.574, 23.92], [0.128, 10.199, 18.008], [8.542, 2.2, 22.449], [3.375, 6.449, 16.234], [10.258, 7.703, 18.255], [1.538, 0.767, 23.977], [3.169, 3.6, 19.854], [8.59, 7.653, 20.241], [5.042, 8.827, 23.928], [5.042, 7.451, 22.459], [7.047, 0.599, 15.667], [1.544, 2.318, 20.331], [3.292, 10.116, 23.554], [3.509, 7.214, 18.431], [10.292, 10.118, 23.552], [5.181, 5.97, 16.78], [3.29, 1.081, 22.162], [8.541, 6.015, 23.979], [5.036, 6.013, 23.982], [6.795, 8.859, 21.977], [0.194, 8.824, 16.434], [10.29, 6.333, 22.16], [6.938, 9.178, 16.415], [4.838, 4.744, 19.74], [1.539, 6.014, 23.975], [3.29, 6.334, 22.159], [1.537, 3.574, 23.915], [6.79, 6.335, 22.167], [1.519, 7.966, 20.219], [3.284, 3.604, 21.965], [10.288, 4.863, 23.544], [5.223, 7.617, 20.305], [10.29, 8.854, 21.974], [7.2, 3.665, 15.194], [-0.111, 3.418, 19.819], [3.286, 4.864, 23.546], [5.039, 2.2, 22.453], [8.483, 2.88, 20.41], [6.501, 2.539, 17.958], [6.792, 10.117, 23.558], [5.015, 2.308, 20.336], [1.539, 2.199, 22.446], [6.792, 9.167, 19.836], [1.544, 8.825, 23.923], [8.539, 3.576, 23.918], [10.285, 3.605, 21.961], [8.627, 6.435, 18.326], [5.402, 6.326, 18.698], [10.071, 9.077, 19.81], [8.068, 7.608, 13.298], [6.788, 3.608, 21.967], [6.791, 1.085, 22.168], [8.542, 8.826, 23.931], [0.286, 7.756, 14.395], [3.116, 10.193, 18.587], [6.789, 4.865, 23.551], [6.655, 3.493, 19.836], [3.446, 8.773, 19.823], [10.064, 5.166, 18.916], [8.545, 0.768, 23.979], [1.978, 7.941, 13.131], [8.515, 5.324, 16.724], [0.326, 0.18, 15.522], [1.714, 4.907, 20.052], [2.175, 9.774, 13.361], [3.299, 8.858, 21.972], [7.199, 5.306, 19.204], [8.542, 7.453, 22.46], [4.693, 0.854, 18.794], [9.501, 6.701, 13.433], [4.584, 2.406, 15.754], [4.688, 3.996, 13.005], [3.072, 4.769, 15.153], [1.706, 7.521, 16.608], [2.862, 3.282, 16.471], [1.141, 0.85, 13.654], [8.749, 8.513, 16.25], [5.059, 10.107, 20.307], [6.912, 7.768, 18.139], [1.409, 6.364, 18.724], [9.419, 5.052, 14.404], [2.543, 4.959, 17.511], [2.844, 3.695, 13.416], [6.166, 10.161, 18.015], [8.474, 10.199, 19.902], [5.88, 8.284, 15.044], [6.377, 2.265, 16.119], [9.546, 2.027, 18.473], [9.497, 2.83, 15.894], [1.298, 2.696, 17.546], [8.737, 2.618, 12.41], [-0.031, 1.543, 17.014]]}, "run_times": ["melt and quench of 2 cells with the learned potential PET-MAD, 64 runs (168 atoms): 2,104 to 5,550 s each on 4 vCPUs (AMD EPYC, Intel Xeon).", "r²SCAN relaxation, 128 runs (168 atoms): 101 to 1,248 s each on 16 vCPUs (AMD EPYC, Intel Xeon).", "HSE06 single point, 4 runs (168 atoms): 422 to 907 s each on 16 vCPUs (AMD EPYC, Intel Xeon)."]}